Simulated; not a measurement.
{"formula": "Mo2Zn9Ga3", "space_group": "P-3m1", "property": "orbital make-up of the electronic states", "method": {"name": "r²SCAN, with Löwdin's projections of the states", "program": "our DFT code", "known_error": "In our tests on 61 crystals, our DFT code and VASP agreed within 0.05 eV on a centre and 1 point on a share nine times in ten, but another choice of orbitals often changes a share by 10 to 60% of itself, and typically moves a centre by 0.1 eV, or by 0.3 for an early metal's d and 0.7 for a metal's p."}, "notes": ["Our DFT code projects the states on free atoms' orbitals, made orthogonal by Löwdin's method, and our own script averages over energy, so counts and shares are approximate.", "A shell's centre is the mean energy of the middle 80% of its filled states, over all its element's atoms, and its marks are the means around their 10% and 90% points. Its count includes its share of the bonds, so a formally empty shell has one too.", "In our tests against measurement (in arXiv:1505.05245 and arXiv:2007.11150), r²SCAN put the d states of Zn and Cd 1.6 to 3.2 eV too high.", "Energies are from the Fermi level, and states are counted down to −17 eV. A shell may have gaps between its marks, so its centre is a mean and needn't be a level. Weight in a distant band can pull a mark far out, and the centre too.", "Densities of states are of both spins, and are converged to about 5%, except beside narrow peaks and in dips. Those at the Fermi level are averaged over about 0.1 eV, so beside a steep edge they take in its tail.", "The rest of the states lies in shells that aren't named, such as most elements' outer s, or in no orbital, as between the atoms. Most metals' empty p shells aren't projected on, so their neighbours' counts and shares take in part of that weight."], "structure": {"cell": {"a": 5.421, "c": 8.686}, "sites": [["Mo", "2d", "1/3", "2/3", 0.2606], ["Zn", "3e", 0.5, 0, 0], ["Zn", "6i", 0.1598, 0.8402, 0.7586], ["Ga", "3f", 0.5, 0, 0.5]], "relaxed_in": "r²SCAN", "starting_structure": "a calculated one from the Materials Project"}, "values": {"filled_shells": {"Mo 4d": {"electrons_per_atom": 6.2, "centre_eV": -2.38, "lower_mark_eV": -5.8, "upper_mark_eV": -1.3}, "Zn 3d": {"electrons_per_atom": 10.0, "centre_eV": -7.76, "lower_mark_eV": -8.3, "upper_mark_eV": -7.2}, "Ga 4s": {"electrons_per_atom": 1.2, "centre_eV": -7.01, "lower_mark_eV": -10.5, "upper_mark_eV": -2.9}, "Ga 4p": {"electrons_per_atom": 2.4, "centre_eV": -4.27, "lower_mark_eV": -8.9, "upper_mark_eV": -1.3}}, "states_at_the_fermi_level_per_eV_per_atom": 0.24, "mean_states_per_eV_per_atom_in_ranges_from_the_fermi_level": {"−1.5 to 0 eV": 0.18, "−0.3 to 0 eV": 0.21, "0 to 0.3 eV": 0.28, "0 to 1.5 eV": 0.4}, "shares_at_the_fermi_level_percent": {"Mo 4d": 32, "Ga 4p": 27, "Zn 3d": 2, "Ga 4s": 2, "the rest": 38}, "states_at_the_fermi_level_per_eV_per_atom_of_its_element": {"Mo 4d": 0.54, "Zn 3d": 0.007, "Ga 4s": 0.02, "Ga 4p": 0.31}}, "ground_state": {"method": "r²SCAN", "program": "our DFT code", "energy_above_hull_meV_per_atom": 0, "magnetic_order": "none"}, "notes_on_the_results": {"notes": ["Within 1.5 eV of the Fermi level the density of states, per eV and atom and averaged over about 0.1 eV, is highest (0.94) at the lower end of that range. Within 1.5 eV of the Fermi level it is lowest (0.12) at −0.85 eV."]}, "run_times": {"this_property": ["Our DFT code, r²SCAN single point with density of states (14 atoms, 256 k-points, 1,568-point k-mesh for the density of states): 25 s on 16 vCPUs (AMD EPYC)."]}}